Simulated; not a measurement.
{"step": "chd* → cyclo[CH2CHCHCHCHCH]* + H*", "covered_by": "chd*, 3 in the cell, or 1.9 a nm²", "abbreviations": {"chd": "1,3-cyclohexadiene, C6H8"}, "face": "Ru(0001)", "about": "Part of a network of reactions for the thermal atomic layer deposition of Ru on itself. The slab was cut from the crystal at rev-vdW-DF2's lattice (a = 2.711, c = 4.276 Å), and is 6.4 Å thick, with its lowest 50% of atoms held. In rev-vdW-DF2's tests of this slab with Cl, CO and an adatom, a finer k-mesh than the energies' moved an energy of adsorption by up to 0.01 eV (0.5%), a wider cell (where the site was the same) by 0.01 eV (0.6%), and more held layers by 0.07 eV (3.3%), where the percentages are of those energies' mean size.", "method": "Plane-wave PAW DFT in our DFT code. rev-vdW-DF2 made the structures and vibrations, from starts that learned potentials proposed, and r²SCAN+rVV10, optB88-vdW and RPBE are single points on those structures. optB88-vdW is close kin to rev-vdW-DF2, so their agreement shows little. RPBE has no dispersion, so it binds large fragments too weakly, to the slab and to each other. A star marks what is adsorbed. Energies are electronic, with no zero-point energy unless they say so. PET-MAD ran with D3 dispersion. The slab is Ru100, with its lowest 50 atoms held, in a cell of 1.59 nm² by 22.5 Å, with a dipole correction. Its k-mesh is 2×2 shifted for structures and 3×3 shifted for energies, which are extrapolated from a Gaussian smearing of 0.2 eV. Each energy had a search for lower electronic states. rev-vdW-DF2's also tested for a magnet, and the other methods have spin only where it found one. In a bond or a structure the slab's atoms are marked (s) and the layer's (l), and z is from the slab's highest atom under the layer alone. Atoms count as bonded within 1.22 times the sum of their covalent radii plus 0.1 Å, and hollows of different stacking aren't told apart. Wavenumbers are with the slab held still, so by the reduced mass the stretch of a bond to one of its atoms is too low, by up to about half where that atom is much the lighter. The layer is held still too, so the stretch of a heavy atom's bond to one of its light atoms can be several times too low. The layer's copies are spectators, and whatever the equation names is added to them. Every structure has that same count, which stay whole on the slab but are arranged anew, and its energy is taken against the layer alone, as its own search arranged it, which needn't be the lowest way. What is added can squeeze the spectators into the rest of a small cell, which can cost more than on a wide face at this coverage. Only a metal atom that is added, bare or in a complex, may bond to spectators, and not if one of its ligands is their like. Any other bond to one counts as another species, and so as another step. Whether such a layer would form, or last at a process's temperature, isn't tested here. Each reactant and product is at its lowest found, in a cell of its own with the whole layer.", "the_layer_alone_in_rev-vdW-DF2": {"copies_by_their_bonds": {"C to 1 Ru (×3); C to 2 Ru; H to 1 Ru": 3}}, "search": "The learned potential PET-MAD began 18 scans and 40 guesses with the bonds half made, tried tops in 64 further arrangements of the spectators, and refined the lowest. DFT tried 3 of its lowest paths, and a lower one may exist. Moves between sites, of the spectators too, are taken to be faster than the step.", "known_errors": ["Against 15 barriers of small molecules on Ru, Rh, Ir and NiAl, derived from measurements (three are those of functionals that match molecular beams, one of them RPBE), the mean absolute error was 0.41 eV (46% of the mean size) in rev-vdW-DF2, 0.50 (55%) in r²SCAN+rVV10, 0.35 (39%) in optB88-vdW and 0.16 (18%) in RPBE. On average rev-vdW-DF2 put the 7 from the gas 0.56 eV (77%) too low, the 5 splittings on the surface 0.29 eV (31%) too low and the 3 recombinations 0.28 eV (22%) too high. In rev-vdW-DF2, 29 differences between them of over 0.2 eV (0.87 on average) were 58% off, and 86% had the right sign. So rev-vdW-DF2 missed our pass mark (0.2 eV and 25%, with differences under 50% off and 85% right in sign). RPBE met it. Trends between faces are barely tested. No measured case had a halogen, a precursor or a large ligand, or was on Mo or a silicide.", "That check is of clean faces. Among spectators only two values were checked, water's binding among O on Ru and CO's barrier to burning among O on Rh (with 0.44 of a layer, against the measured 0.5), and the mean absolute error was 0.18 eV (20% of the mean size) in rev-vdW-DF2, 0.33 (37%) in r²SCAN+rVV10, 0.18 (21%) in optB88-vdW and 0.27 (30%) in RPBE. These are too few for a pass.", "A lower arrangement may exist. A fragment that is no step's reactant has seldom had such a start.", "Of 161 random states and tops on covered faces, a search twice as long from another seed found one lower by over 0.1 eV for 29 (18%), by 1.12 eV at most, and only a higher one for 25. It found one for 1 of the 2 that had none.", "In 14 random cases with no spin in the narrower cells, VASP's r²SCAN+rVV10 gave the saddles' heights over their two ends within 0.008 eV of this program's on average (1.0% of their mean size), and 0.04 eV at worst."], "outcome": "The top is a saddle that was converged on DFT's forces, with a negative curvature along its mode. DFT relaxations from its two sides gave the structures before and after it. Those could stop at 0.05 eV/Å, so either may be a shelf and no true minimum.", "top_above_the_reactants_eV": {"covered": {"rev-vdW-DF2": 0.08, "r²SCAN+rVV10": 0.15, "optB88-vdW": 0.14, "RPBE": 0.16, "range": "0.08 eV, 60% of their mean size (0.07 eV without RPBE)"}, "clean": {"rev-vdW-DF2": 0.02, "r²SCAN+rVV10": 0.02, "optB88-vdW": 0.09, "RPBE": 0.1}}, "top_above_the_free_molecule_eV": {"covered": {"rev-vdW-DF2": -1.91, "r²SCAN+rVV10": -2.15, "optB88-vdW": -1.75, "RPBE": 0.27, "range": "2.42 eV, 159% of their mean size (0.40 eV without RPBE)", "signs": "differ, but only by RPBE's"}, "clean": {"rev-vdW-DF2": -2.46, "r²SCAN+rVV10": -2.87, "optB88-vdW": -2.2, "RPBE": -0.62}}, "rise_of_the_top_from_the_clean_face_eV": {"rev-vdW-DF2": 0.55, "r²SCAN+rVV10": 0.72, "optB88-vdW": 0.45, "RPBE": 0.89, "range": "0.44 eV, 67% of their mean size (0.27 eV without RPBE)", "signs": "agree"}, "rates": {"about": "By transition-state theory, at kT/h over the highest in free energy of the top and the two sides, with no tunnelling, diffusion or count of equivalent paths. Where two fragments meet, a constant is per site, and is to be multiplied by both coverages. The adsorbate's atoms vibrate harmonically on a rigid slab, with imaginary modes and those under 50 cm⁻¹ raised to that, which understates the entropy of what is loosely bound. They leave out the layer's own vibrations and the entropy of its arrangements. The products apart have no energy here, so no rise to them is counted.", "°C": [200, 300, 400], "forward": {"rev-vdW-DF2_zero_point_change_to_the_top_eV": -0.12, "rev-vdW-DF2_prefactor_over_the_top_at_300_°C_per_s": "7.4e+12", "log10_rate_constant_per_s": {"rev-vdW-DF2": [13.0, 13.1, 13.1], "r²SCAN+rVV10": [12.5, 12.7, 12.7], "optB88-vdW": [12.6, 12.7, 12.8], "RPBE": [12.4, 12.5, 12.6], "range": [0.6, 0.6, 0.5], "range_without_RPBE": [0.5, 0.4, 0.4]}}, "from_the_gas": {"about": "Of an ideal gas that is trapped at every collision, and then either leaves or takes this step, on 15 sites a nm². It assumes a free way to where the path begins, which may be a ready hole in the layer, so the real chance may be orders of magnitude lower.", "collisions_per_site_and_s_at_10_Pa": [9000.0, 8200.0, 7600.0], "log10_chance_per_collision_if_the_way_in_is_free": {"rev-vdW-DF2": [0.0, 0.0, 0.0], "r²SCAN+rVV10": [0.0, 0.0, 0.0], "optB88-vdW": [0.0, 0.0, 0.0], "RPBE": [-6.9, -6.6, -6.3], "range": [6.9, 6.6, 6.3], "range_without_RPBE": [0.0, 0.0, 0.0]}}}, "in_rev-vdW-DF2": {"apart": {"chd*": "C to 2 Ru; C to 1 Ru (×3); H to 1 Ru", "H*": "H to 3 Ru"}, "along_the_path": {"before": {"eV_against_the_top_on_the_structures_mesh": -0.1, "parting_C7–H8_Å": 1.15, "bonded": "C to 2 Ru; C to 1 Ru (×3); H to 1 Ru"}, "top": {"eV_against_the_top_on_the_structures_mesh": 0.0, "parting_C7–H8_Å": 1.36, "bonded": "C to 1 Ru (×5); H to 1 Ru"}, "after": {"eV_against_the_top_on_the_structures_mesh": -0.49, "parting_C7–H8_Å": 2.29, "bonded": "C to 1 Ru (×5); H to 3 Ru"}}, "at_the_top": {"bonds_to_the_slab_Å": {"C1–Ru(s)": [2.43], "C3–Ru(s)": [2.14], "C5–Ru(s)": [2.34], "C7–Ru(s)": [2.3], "H8–Ru(s)": [1.74], "C13–Ru(s)": [2.17]}, "own_bonds_Å": {"C1–C3": 1.45, "C3–C5": 1.46, "C5–C7": 1.47, "C7–H8": 1.36, "C7–C10": 1.52, "C1–C13": 1.44, "C10–C13": 1.51}, "bader_charge_e": -0.46, "bader_charges_e": {"C1": -0.13, "C3": -0.12, "C5": -0.13, "C7": -0.08, "C10": 0.06, "C13": -0.11}, "work_function_eV": {"the_layer_alone": 3.68, "with_it": 3.57}, "wavenumbers_cm-1": "463i 98 111 127 214 270 296 414 512 516 528 605 640 725 758 805 826 868 901 911 943 982 1046 1091 1107 1125 1171 1238 1269 1317 1338 1354 1372 1408 1686 2843 2883 2918 2962 2986 2999 3039", "to_the_nearest_spectators_Å": ["H9–H(l) 1.92", "H2–H(l) 2.09", "H6–H(l) 2.46"], "structure_Å": "C1 0.00 0.00 1.93; H2 -0.96 0.50 2.12; C3 0.02 -1.45 1.99; H4 -0.81 -1.97 2.48; C5 1.32 -2.10 1.95; H6 1.32 -3.17 2.23; C7 2.55 -1.36 2.27; H8 3.52 -1.19 1.32; H9 3.24 -1.95 2.90; C10 2.36 0.06 2.78; H11 2.17 0.01 3.87; H12 3.30 0.64 2.64; C13 1.21 0.77 2.10; H14 1.05 1.80 2.43; Ru(s) 1.16 0.75 -0.07; Ru(s) -0.24 -1.63 -0.13; Ru(s) 2.51 -1.65 -0.02; H(l) 3.68 -3.78 2.55; H(l) -3.02 0.33 2.44; H(l) 0.08 -5.10 3.10"}}, "notes": ["Some of the clean face's values are from a cell of another width.", "In RPBE the reactant lies above the free molecule at this structure, so barriers and rates from that state mean little there."], "doubts": ["The barrier to getting through the layer from the gas has no estimate here, and may be what limits this step."], "run_times": ["a search for a fragment's layers with the learned potential PET-MAD (226 atoms): 4,389 s on 16 vCPUs (AMD EPYC).", "anneals by molecular dynamics, and relaxations with a learned potential, and not DFT (142 atoms): 111 s on one shared H100.", "relaxations with a learned potential, and not DFT (142 atoms): 1 s on one shared H100.", "rev-vdW-DF2 relaxation of a slab in our DFT code, 4 runs (142 atoms): 220 to 379 s each on 16 vCPUs (AMD EPYC).", "rev-vdW-DF2 single point on a slab in our DFT code, with a search for lower electronic states, 4 runs (142 to 156 atoms): 122 to 1,499 s each on 16 vCPUs (AMD EPYC, Intel Xeon).", "a search for a fragment's poses with the learned potential PET-MAD (114 atoms): 1,292 s on 16 vCPUs (Intel Xeon).", "a search for a step's saddles with the learned potential PET-MAD, 2 runs (114 to 156 atoms): 902 to 1,261 s each on 16 vCPUs (AMD EPYC).", "a search for a fragment's poses among spectators with the learned potential PET-MAD (156 atoms): 527 s on 16 vCPUs (Intel Xeon).", "rev-vdW-DF2 search for a saddle and its ends in our DFT code, with the learned potential PET-MAD choosing the steps (156 atoms): 5,451 s on 16 vCPUs (Intel Xeon).", "r²SCAN+rVV10 single point on a slab in our DFT code, with a search for lower electronic states, 2 runs (142 to 156 atoms): 384 to 500 s each on 16 vCPUs (AMD EPYC, Intel Xeon).", "optB88-vdW single point on a slab in our DFT code, with a search for lower electronic states, 2 runs (142 to 156 atoms): 113 to 143 s each on 16 vCPUs (AMD EPYC, Intel Xeon).", "RPBE single point on a slab in our DFT code, with a search for lower electronic states, 2 runs (142 to 156 atoms): 109 to 170 s each on 16 vCPUs (Intel Xeon).", "rev-vdW-DF2 force constants of an adsorbate by finite differences in our DFT code, 3 runs (156 atoms): 753 to 3,134 s each on 16 vCPUs (AMD EPYC, Intel Xeon)."]}